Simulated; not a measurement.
{"formula": "Rb4P21I", "space_group": "Cmcm", "property": "refractive index and optical absorption", "method": {"name": "r²SCAN+rVV10 by independent particles, moved to HSE06's gap, without excitons, local fields, phonons or spin–orbit coupling", "program": "dft", "known_error": "In our tests on 54 crystals with direct gaps over 1.2 eV, it missed the refractive index measured below the gap by 3% on average, while Abbe numbers were about a quarter too high, and absorption near the edge was often only half the measured."}, "notes": ["If p, d or f levels of I form a band edge, spin–orbit coupling mixes them, which can brighten a weak or forbidden transition, though not one that parity forbids, and can shrink the spread between polarisations.", "The onsets share the error of HSE06's gap. In our tests on 150 semiconductors to which it gave 1 to 4 eV, HSE06 missed the measured gap by 0.3 eV on average, and was up to about 1 eV too narrow in ionic ones.", "Coordinates of k are in the reciprocal axes of the conventional cell.", "The remaining notes are on the crystal's structure and ground state.", "The gap in r²SCAN+rVV10 is typically 20 to 30% too narrow, by our tests."], "caution": "Some of these results are doubtful; see the notes after them.", "structure": {"cell": {"a": 22.008, "b": 13.211, "c": 9.796}, "sites": [["Rb", "8e", 0.1204, 0, 0], ["Rb", "8g", 0.0846, 0.3351, 0.25], ["P", "4c", 0, 0.5423, 0.25], ["P", "8f", 0, 0.3512, 0.5858], ["P", "8g", 0.1728, 0.5562, 0.25], ["P", "8g", 0.2202, 0.223, 0.25], ["P", "8g", 0.2301, 0.061, 0.25], ["P", "16h", 0.0743, 0.2427, 0.6345], ["P", "16h", 0.1506, 0.3398, 0.5752], ["P", "16h", 0.2211, 0.2192, 0.5841], ["I", "4c", 0, 0.0906, 0.25]], "relaxed_in": "r²SCAN+rVV10", "starting_structure": "a measured one from the Crystallography Open Database"}, "values": {"refractive_index_at_long_wavelengths": 2.46, "electronic_permittivity": 6.07, "refractive_index_at_589_nm": 2.68, "refractive_index_at_589_nm_by_polarisation": {"along a": 2.83, "along b": 2.54, "along c": 2.64}, "birefringence_at_long_wavelengths": 0.231, "birefringence_at_589_nm": 0.287, "abbe_number": null, "onset_of_direct_absorption_at_1_per_μm_eV": 2.46, "onset_above_band_gap_eV": 0.56, "onset_of_direct_absorption_at_10_per_μm_eV": 3.29, "direct_absorption_at_589_nm_per_μm": 0.081, "efficiency_of_an_ideal_solar_cell_0.5_μm_thick_by_direct_absorption_percent": 12.0}, "ground_state": {"method": "r²SCAN+rVV10", "program": "dft", "energy_above_hull_meV_per_atom": 0, "magnetic_order": "none"}, "notes_on_the_results": {"notes": ["Every transition is moved up by 0.54 eV, which makes the least direct gap 1.99 eV, as in HSE06. The band gap in HSE06 is 1.90 eV, and without phonons nothing is absorbed between the two.", "The transition across r²SCAN+rVV10's least direct gap, at the zone-boundary point k = (1, 0, 0), is forbidden or nearly so: its Kane energy 2|p|²/m is under 0.01 eV. The first transition at that point whose mean Kane energy is 1 eV or more lies 1.48 eV higher.", "Direct absorption that is under 1 per μm, but can still matter in a thick piece, begins at the least direct gap of 1.99 eV.", "Some polarisation reaches 1 per μm at 2.37 eV, and at 2.57 eV all of them do, a spread of 0.20 eV. By axis, it is first reached at 2.57 eV along a, 2.44 eV along b and 2.37 eV along c.", "Up to 9 eV, the mean ε₂, smoothed by 0.1 eV, has a peak of 10 at 6.0 eV.", "Light of 589 nm lies above the direct gap, so the index there is the real part of a complex one, which we haven't tested and which can change fast with the wavelength. The mean index rises by 0.2016 from 656 to 486 nm, for an Abbe number of 8.3, which doesn't count, since the crystal absorbs at or near those wavelengths.", "Sunlight (AM1.5G) offers 17.0 mA/cm² above the band gap of 1.90 eV, of which a film 500 nm thick on a mirror, with no reflection at its front, absorbs 8.3 by direct transitions. With only the radiative loss of a perfect absorber with that gap, a film's efficiency would be 12.0%."]}, "run_times": {"this_property": ["HSE06 single point with band energies (52 atoms, 4 k-points, bands at 3 k-points): 33 s on 32 vCPUs (AMD EPYC).", "r²SCAN+rVV10 single point with independent-particle optics (52 atoms, 16 k-points, 8-point k-mesh for the optics, 410 bands, k·p interpolation between the k-points): 80 s on 16 vCPUs (AMD EPYC).", "r²SCAN+rVV10 single point with independent-particle optics (52 atoms, 16 k-points, 1 k-point for the optics, 79 empty bands): 43 s on 16 vCPUs (AMD EPYC).", "Together these used 50 vCPU-minutes."]}}